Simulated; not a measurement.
{"property": "capture of carriers at a defect's level", "host": "rutile GeO₂", "formula": "GeO2", "space_group": "P4_2/mnm", "defect": "N on a site of O", "symbol": "N_O", "level": "(+3/+2)", "series": ["Capture at the levels of N_O in rutile GeO₂", "Capture at the (+3/+2) level of N_O in rutile GeO₂, alone and with a neighbouring defect", "Capture at the (+3/+2) level of defects on a site of O in rutile GeO₂", "Capture at the (+3/+2) level of N on an anion's site, in several hosts"], "method": "Every value is calculated by DFT, and not measured, in our plane-wave PAW DFT code. Each is under its method's name: the screened hybrid HSE06; DD-r²SCAN, which is r²SCAN with a share of 1/ε∞ = 0.249 of unscreened exact exchange; the middle-range hybrid HISS; or plain r²SCAN, whose gap is too narrow. The cell has 144 sites, on r²SCAN's lattice, with one mean-value k-point and smooth cutoffs centred on 510 eV (HSE06 and HISS) and 540 eV (DD-r²SCAN and r²SCAN). Each charge's start came from a search of many sites, shapes and spins in r²SCAN and HSE06, on an earlier build. HSE06 relaxed those starts. To find two states that a downhill path joins, one charge's structure is then given the other charge and relaxed. Each method relaxed both states at those spins, and followed each along the line through the minima, with closed shells kept unpolarised. Lower electronic states were searched for at both minima's structures, and not at the other points. The points take a looser SCF tolerance than the default, which moved a test's energy by under 0.2 meV. Where the carrier leaves its orbital on the defect, the difference of the two curves is extended as a straight line. Levels have Kumagai and Oba's correction (Phys. Rev. B 89, 195205), and count from that method's own band edges. The ions beyond the cell are added, as a second vibration that a point charge displaces, to the relaxation energies, Huang–Rhys factors, light, barriers and cross-sections. Cross-sections follow Alkauskas, Yan and Van de Walle (Phys. Rev. B 90, 075202), on each method's anharmonic curves. All take HSE06's electron–phonon coupling with the bands within 26 meV of the edge, uncorrected for the cell's charge, and a point charge's Sommerfeld factor at HSE06's harmonic mean mass. That analysis is by our own code. There is no spin–orbit coupling, dispersion term, vibrational entropy or narrowing of the gap by vibrations.", "lab_check": {"result": "This kind missed most of the marks that were set before it was compared with measurements. Only its levels passed. The figures are HSE06's, mostly for Si, Ge and GaN, and no gate oxide or silicon nitride was checked.", "levels": "Passed in HSE06 and DD-r²SCAN, and missed in the other two. 55 of 57 were found, and missed by 0.13 eV on average (10% of the gap), and by up to 0.67. DD-r²SCAN's missed by 0.13, HISS's by 0.18 and r²SCAN's by 0.28. Differences within a host missed by 0.14 eV, which is 90% of their mean size, though those over 0.2 eV had the right sign in 93% of pairs. The only three in oxides (Ga₂O₃ and ZnO) were all about 0.4 eV too shallow (34 to 71% of their depth). HSE06's gaps of GaN and AlN are 8% too narrow, and the other hybrids' 5 to 16% too wide. Oxides' gaps may be further off.", "relaxation_energies": "Missed. 20 were too large by 0.17 eV on average (53% of the measured mean), as an offset and not a factor, and the other hybrids' were larger still. In GaN about 0.07 eV of that comes from how the measured ones are defined. Changes within a host were good to 28%, and those over 0.1 eV had the right sign in 96% of pairs. Ten phonon energies were 37% too low, largely as they leave out the ions beyond the cell.", "light": "Missed. All 16 energies were too low, by 0.45 eV on average (17%; DD-r²SCAN's missed by 12% and HISS's by 11%) and by up to 1.3 in ZnO, though changes over 0.2 eV within a host all had the right sign. Ten widths in GaN were within 11% on average, but their order was unreliable.", "cross_sections": "Missed badly. 30 of 44 got a value. The 16 that release under three times their relaxation energy were off by a median factor of 10, and by up to 10⁵. The other 14 were off by a median factor of about 6,000, and by up to 10¹⁰ or more, nearly all too low, as were all 7 at attractive centres.", "barriers": "Missed. The cross-sections' own had a value for only 11, which missed by 0.02 eV on average, or as much as their size. Of the 16 classical barriers on the curves, 8 were under 0.1 eV, and the rest were 0.12 to 2.3 eV. So a high barrier or a small cross-section here doesn't show that the real capture is slow."}, "known_error": "A random sample, of 69 levels of 25 defects, was repeated in HSE06 in a cell about twice as large, at one k-point. In gaps over 2 eV the levels moved by 0.3% of the gap on average, the relaxation energies by 1.5% of their mean and the barriers by 5% of theirs. In narrower gaps those were 1.3%, 7% and 27%, the last mostly in a few cases. Cross-sections typically moved under twofold, but at worst by over 10⁵ (in Ge). By the later, fuller set of those repeats, about one in nine distances between the minima, and one in seven Huang–Rhys factors, moved by 10% or more. Searching 26 crossings in all coordinates changed their barriers by about 20% of their mean, and lowered 5 by over 0.1 eV. In a small cell, VASP's HSE06 repeated 172 sums of the two relaxation energies to 0.3% of their mean in the wider gaps, and to 0.5% in the narrower. In one more it ended in another electronic state, and was 55% higher. A barrier that rests on an extended curve is rough. Searching 61 defects again, with three times the random moves, found a lower state at 7 of their 183 stable charges (4%).", "definitions": "Q is the mass-weighted distance along the straight line from the higher charge's minimum (x = 0) to the lower's (x = 1). A charge's relaxation energy is its energy at the other's structure above its own minimum. Its phonon energy is from the cell's curvature along Q about that minimum, and its Huang–Rhys factor counts the phonons in its relaxation. A barrier on the curves is the least classical energy at which the two states meet, with the carrier at its band's edge. Tunnelling or a crossing off the line can make a real activation energy far lower, and a repulsive centre's field adds to it. Marcus's is (released − λ)²/4λ, for the mean relaxation energy λ, where the two are within twofold. A capture is inverted if it releases more than the final charge's relaxation energy. Light's energies are vertical ones, between the level and that band's edge. They're given where they lie in the gap and both charges keep the carrier on the defect, and don't show that it glows. A width is at half height, for a Gaussian. It takes one vibration along the line for all those in the cell, and so is narrower than they would give wherever soft and stiff ones both take part. A cross-section is for direct capture by many phonons alone, into one final structure, and is the coefficient over √(3kT/m), with the density-of-states mass. It leaves out capture through excited or hydrogen-like states, other vibrations, Auger capture and light, so a real one can be far larger. The carrier is taken to be in its band, though many oxides trap holes by themselves. A host's atom between the sites, with an empty site beside it, has sometimes just swung aside by about 1 Å, with its bonds whole. A small v is a vacancy.", "notes_with_values_in_HSE06_unless_they_name_another_method": ["Some of these results are doubtful; see the notes after them."], "band_gap_eV": {"HSE06": 3.77, "DD-r²SCAN": 5.0, "HISS": 5.04, "r²SCAN": 2.5}, "level_above_valence_band_eV": {"HSE06": 0.58, "DD-r²SCAN": 1.04, "HISS": 1.3, "r²SCAN": -0.62}, "distance_between_the_minima_u½Å": {"HSE06": 5.18, "DD-r²SCAN": 5.25, "HISS": 5.35, "r²SCAN": 4.96}, "longest_move_of_an_atom_Å": {"HSE06": 0.66, "DD-r²SCAN": 0.67, "HISS": 0.68, "r²SCAN": 0.64}, "part_of_each_relaxation_energy_from_ions_beyond_the_cell_eV": 0.32, "states": [{"charge": 3, "net_spin_μB": 0, "structure_in_HSE06": "One N lies between the sites, with 2 O at 1.45 Å and 1 Ge at 1.81 Å. A 3-fold site of O is empty, 1.33 Å from the N.", "relaxation_energy_eV": {"HSE06": 1.99, "DD-r²SCAN": 2.25, "HISS": 2.61, "r²SCAN": 0.92}, "phonon_energy_meV": {"HSE06": 52, "DD-r²SCAN": 52, "HISS": 56, "r²SCAN": 46}, "Huang_Rhys_factor": {"HSE06": 36.0, "DD-r²SCAN": 41.0, "HISS": 44.0, "r²SCAN": 16.0}}, {"charge": 2, "net_spin_μB": 1, "structure_in_HSE06": "One N lies 0.99 Å from a 3-fold site of O, with 1 O at 1.40 Å and 2 Ge at 1.86 to 2.04 Å.", "relaxation_is_a_rough_one_from_an_extended_curve_in": "HSE06, DD-r²SCAN, HISS and r²SCAN", "relaxation_energy_eV": {"HSE06": 5.06, "DD-r²SCAN": 5.35, "HISS": 5.65, "r²SCAN": 4.57}, "phonon_energy_meV": {"HSE06": 42, "DD-r²SCAN": 43, "HISS": 44, "r²SCAN": 41}, "Huang_Rhys_factor": {"HSE06": 120.0, "DD-r²SCAN": 120.0, "HISS": 130.0, "r²SCAN": 110.0}}], "electron_capture": {"reaction": "N_O(+3) + e⁻ → N_O(+2)", "centre": "attractive", "energy_released_eV": {"HSE06": 3.2, "DD-r²SCAN": 3.96, "HISS": 3.74, "r²SCAN": 3.12}, "barrier_rests_on_an_extended_curve_in": "HSE06, DD-r²SCAN, HISS and r²SCAN", "barrier_on_the_curves_eV": {"HSE06": "0.1 to 0.2, by where the extension begins", "DD-r²SCAN": "0.0 to 0.1, by where the extension begins", "HISS": "0.1 to 0.2, by where the extension begins", "r²SCAN": "0.0 to 0.1, by where the extension begins"}, "no_cross_section": "No usable electron–phonon coupling was obtained."}, "hole_capture": {"reaction": "N_O(+2) + h⁺ → N_O(+3)", "centre": "repulsive", "energy_released_eV": {"HSE06": 0.58, "DD-r²SCAN": 1.04, "HISS": 1.3, "r²SCAN": -0.62}, "no_cross_section": "No usable electron–phonon coupling was obtained."}, "agreement_between_methods": {"the_level_lies": {"in the gap's lower half": "HSE06, DD-r²SCAN and HISS", "outside the gap": "r²SCAN"}, "the_electron's_capture_is": {"not inverted": "HSE06, DD-r²SCAN, HISS and r²SCAN"}, "the_hole's_capture_is": {"not inverted": "HSE06, DD-r²SCAN, HISS and r²SCAN"}, "range_of_λ_among_the_hybrids_as_percent_of_its_mean": 16}, "atoms_in_HSE06": {"orbital_that_takes_the_carrier": "By Löwdin's projections at x = 0.5 and one k-point, which can make like atoms differ, it has 53% on N1 (mostly p) and 30% on O1 (mostly p), and 1% on the half of the atoms that is furthest from the defect.", "bonds_and_near_distances_that_change_most_Å_from_+3_to_+2": ["O1–N1 1.446 → 2.345", "O1–Ge1 2.322 → 1.899", "Ge5–O1 2.177 → 1.918", "Ge2–N1 2.295 → 2.041", "Ge1–O5 1.736 → 1.902", "O2–Ge1 2.321 → 2.177"], "columns": "atom | place at x = 0, in Å from the defect's middle | move to x = 1, in Å | moments at x = 0 and 1, in μB | Bader charges likewise", "nearest_atoms": ["N1 | -0.35 -0.35 0.44 | 0.61 -0.05 -0.24 | 0.00 0.69 | -0.26 -0.47", "O1 | -1.60 -0.07 1.11 | -0.33 -0.11 -0.12 | 0.00 0.08 | -0.85 -1.28", "O2 | -0.07 -1.60 1.11 | 0.14 0.06 -0.10 | 0.00 0.08 | -0.85 -0.85", "Ge1 | -1.24 -1.24 -0.86 | -0.07 0.23 0.27 | 0.00 0.02 | 2.53 2.57", "Ge2 | 1.19 1.19 1.15 | 0.03 -0.03 -0.04 | 0.00 0.02 | 2.59 2.60", "Ge3 | 1.31 1.31 -2.03 | 0.02 -0.01 0.00 | 0.00 0.00 | 2.58 2.58", "O3 | 1.88 1.88 -0.42 | 0.04 0.02 -0.01 | 0.00 0.00 | -1.28 -1.29", "O4 | 0.36 0.36 2.59 | -0.06 0.03 -0.05 | 0.00 0.01 | -1.31 -1.31", "Ge4 | -1.02 -1.02 2.65 | -0.04 0.10 -0.14 | 0.00 0.02 | 2.64 2.63", "O5 | -0.10 -1.84 -2.03 | -0.11 0.00 0.12 | 0.00 0.01 | -1.31 -1.31", "Ge5 | -3.27 1.32 0.99 | 0.02 -0.10 0.01 | 0.00 0.00 | 2.62 2.64"]}, "curves_in_HSE06": {"columns": "x | Q in u½Å | the cell's energy in eV above its own minimum, of N_O(+3) | of N_O(+2). Brackets mark a point that the curve leaves out, as one charge's electrons are changing their state there or before it, and a dash one that wasn't obtained.", "points": ["-0.41 | -2.13 | 2.664 | (5.803)", "-0.33 | -1.69 | 1.451 | (4.590)", "-0.16 | -0.84 | 0.271 | (3.407)", "0.00 | 0.00 | 0.000 | (3.131)", "0.17 | 0.86 | 0.171 | (3.269)", "0.33 | 1.73 | 0.520 | 2.198", "0.50 | 2.59 | 0.883 | 1.224", "0.67 | 3.45 | 1.186 | 0.559", "0.83 | 4.32 | 1.428 | 0.147", "1.00 | 5.18 | 1.669 | 0.000", "1.16 | 6.03 | (2.012) | 0.159", "1.32 | 6.83 | (2.502) | 0.610", "1.48 | 7.65 | (3.214) | 1.400", "1.65 | 8.53 | – | 2.570"]}, "host_crystal": {"primitive_cell_Å": ["0.0000 0.0000 2.8701", "4.4116 0.0000 0.0000", "0.0000 4.4116 0.0000"], "supercell_matrix": [[3, 0, 2], [-3, 2, 0], [-3, 0, 2]], "nearest_image_Å": 12.3, "means_over_directions_in_r²SCAN": {"optical_permittivity": 4.02, "static_permittivity": 13.1, "mean_longitudinal_optical_phonon_meV": 91}, "masses_of_one_band_and_valley_in_HSE06": {"electron": {"density_of_states": 0.27, "harmonic_mean": 0.27}, "hole": {"density_of_states": 1.3, "harmonic_mean": 1.3}}}, "notes_on_the_results": {"notes_with_values_in_HSE06_unless_they_name_another_method": ["In N_O(+3), N has left its site.", "N_O(+3) is never the lowest charge (a negative U), by at least 0.07 eV: +4 and 0 are equal at 0.41 eV from the valence band's edge.", "The search for starts, in HSE06 or r²SCAN, met a state well under its own lowest N_O(+3), at this charge or another, in which the host had rearranged further or another defect had formed. That state wasn't taken as a start.", "At the other charge's structure N_O(+3) has a lower electronic state than the one whose values are given: by 0.43 eV in HSE06 (net spin 0 μB), 0.54 eV in DD-r²SCAN (net spin 2 μB), 0.47 eV in HISS (net spin 2 μB) and 0.45 eV in r²SCAN (net spin 0 μB).", "N_O(+2) is never the lowest charge (a negative U), by at least 0.23 eV: +4 and 0 are equal at 0.41 eV from the valence band's edge.", "When the lowest N_O(+3) was given an electron, it relaxed to a state 2.59 eV above the lowest N_O(+2).", "In HSE06, DD-r²SCAN, HISS and r²SCAN an atom moves by over 0.6 Å, so one straight vibration describes the change only roughly.", "In DD-r²SCAN the carrier changes its orbital on the defect between the minima. The curves keep to one orbital, so barriers beyond that change are less sure.", "In r²SCAN the level lies outside the gap, so one of the two charges would give up its carrier to a band.", "In r²SCAN the relaxation energy of N_O(+3) is from a calculated point that the curves leave out, where the carrier has partly spread. The extended curve passes above it, at 1.40 eV, since the spreading lowers that point and the extension can overshoot."]}, "run_times": ["HSE06 relaxation and search for lower electronic states in our DFT code, 4 runs (144 atoms): 18 to 29 s each on one H100.", "HSE06 in our DFT code: both charges' relaxations, the points of both curves, and the searches for lower electronic states (144 atoms): 164 s on one H100.", "HSE06 relaxation of the perfect supercell, and band edges in the primitive cell, in our DFT code (144 atoms): 15 s on one H100.", "DD-r²SCAN in our DFT code: both charges' relaxations, the points of both curves, and the searches for lower electronic states (144 atoms): 286 s on one H100.", "DD-r²SCAN relaxation of the perfect supercell, and band edges in the primitive cell, in our DFT code (144 atoms): 16 s on one H100.", "HISS in our DFT code: both charges' relaxations, the points of both curves, and the searches for lower electronic states (144 atoms): 232 s on one H100.", "HISS relaxation of the perfect supercell, and band edges in the primitive cell, in our DFT code (144 atoms): 26 s on one H100.", "r²SCAN in our DFT code: both charges' relaxations, the points of both curves, and the searches for lower electronic states (144 atoms): 741 s on 32 vCPUs (AMD EPYC 9755).", "r²SCAN relaxation of the perfect supercell, and band edges in the primitive cell, in our DFT code (144 atoms): 33 s on 32 vCPUs (Intel Xeon)."]}